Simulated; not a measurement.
{"formula": "CdSb2F12", "space_group": "P-1", "property": "electric field gradients and quadrupole couplings", "method": {"name": "r²SCAN+rVV10", "program": "dft", "known_error": "In our tests on 74 crystals, 83 quadrupole couplings of various elements lay typically 10% from the measured ones, and within 25% four times in five, though small ones can be far off."}, "notes": ["The gradients are for atoms at rest. Vzz is the tensor's principal value of largest size. A coupling is the size of eQVzz/h, for the isotope's tabulated quadrupole moment Q (Stone, IAEA, INDC(NDS)-0833, 2021). A site's number counts its element's sites in the structure's order.", "Spin–orbit coupling is left out, which can move the gradients at and beside Sb. In our tests it moved some heavy elements' by next to nothing, and Bi's in Bi₂Se₃ by over half.", "The remaining notes are on the crystal's structure and ground state.", "The gap of a halide in r²SCAN+rVV10 is typically 25 to 35% too narrow, by our tests."], "caution": "Some of these results are doubtful; see the notes after them.", "structure": {"cell": {"a": 5.02, "b": 5.552, "c": 8.598, "alpha": 105.06, "beta": 90.46, "gamma": 115.78}, "sites": [["Cd", "1a", 0, 0, 0], ["Sb", "2i", 0.2361, 0.4804, 0.7272], ["F", "2i", 0.1725, 0.7433, 0.2831], ["F", "2i", 0.1953, 0.7279, 0.6299], ["F", "2i", 0.2208, 0.7225, 0.9341], ["F", "2i", 0.2983, 0.2719, 0.861], ["F", "2i", 0.2939, 0.2563, 0.5434], ["F", "2i", 0.3383, 0.285, 0.2174]], "relaxed_in": "r²SCAN+rVV10", "starting_structure": "a guess, made by putting other elements into another crystal's structure, and relaxing or resizing it with learned potentials"}, "values": {"sites": {"Cd": {"Vzz_1e21_V_per_m2": 2.11, "asymmetry": 0.87}, "Sb": {"Vzz_1e21_V_per_m2": 4.36, "asymmetry": 0.22, "Vzz_axis": "at 61° to its shortest bond (to F)", "isotope": "121Sb", "quadrupole_coupling_size_MHz": 57.3, "highest_NQR_line_MHz": 17.0}, "F1": {"Vzz_1e21_V_per_m2": 16.8, "asymmetry": 0.04}, "F2": {"Vzz_1e21_V_per_m2": 17.2, "asymmetry": 0.03}, "F3": {"Vzz_1e21_V_per_m2": 14.3, "asymmetry": 0.24}, "F4": {"Vzz_1e21_V_per_m2": 15.0, "asymmetry": 0.24}, "F5": {"Vzz_1e21_V_per_m2": 18.0, "asymmetry": 0.02}, "F6": {"Vzz_1e21_V_per_m2": 16.0, "asymmetry": 0.17}}}, "ground_state": {"method": "r²SCAN+rVV10", "program": "dft", "energy_above_hull_meV_per_atom": 0, "magnetic_order": "none"}, "notes_on_the_results": {"notes": ["By Löwdin's projections, Sb's p orbital along the axis of Vzz holds 0.48 electrons, and the two across it 0.49 each on average. These counts move charge from anions to cations, so they compare only between sites with like neighbours, and to about 0.03 electron. In our tests an imbalance of under 0.2 electron followed the gradient poorly.", "Where the asymmetry is near 1, Vzz's sign and axis say little."]}, "run_times": {"this_property": ["r²SCAN+rVV10 single point with electric field gradients (15 atoms, 224 k-points): 6 s on 16 vCPUs (AMD EPYC).", "r²SCAN+rVV10 single point (15 atoms, 224 k-points): 11 s on 16 vCPUs (AMD EPYC).", "Together these used 4.5 vCPU-minutes."]}}